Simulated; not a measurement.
{"material": "Si₀.₈₇₅Sn₀.₁₂₅/Si₀.₅Ge₀.₅ on Si₀.₅Ge₀.₅(001)", "family": "junctions of silicon, germanium and tin", "design": {"substrate": "Si0.5Ge0.5", "face": "001", "first": "Si0.875Sn0.125", "second": "Si0.5Ge0.5"}, "junction": "Si₀.₈₇₅Sn₀.₁₂₅/Si₀.₅Ge₀.₅ on Si₀.₅Ge₀.₅(001)", "substrate": "Si0.5Ge0.5", "face": "001", "method": "VASP. Each layer is strained to the substrate's lattice and relaxed in r²SCAN+rVV10. Its band edges are HSE06's, plus the shift that spin–orbit coupling gives the valence edge in r²SCAN. A superlattice of the two, relaxed in r²SCAN, lines them up. An alloy's conduction edge is the centre of its lowest unfolded valley. Its valence edge comes from the centre of its cell's three top levels, split again by the standard three-band formula, with its parents' calculated splitting under this strain and the cell's own strength of spin–orbit coupling.", "check_against_measurements": {"summary": "Against 19 measured junctions on (001), the barrier for holes missed by 0.10 eV on average, which passed narrowly. Most were measured by only one laboratory each, 17 have pure silicon as one side, and only three differ in tin, by up to 10%. The four barriers for electrons all join silicon to alloys with at most 35% germanium, so those in germanium-rich or tin alloys are unchecked, as are junctions of germanium with its tin alloys, the (110) face and the gaps.", "properties": {"barrier for holes": {"bar": "met", "least_change_taken_as_resolved": "0.2 eV"}, "barrier for electrons": {"bar": "missed, with only four measured junctions against the six needed, though those were 0.05 eV off on average", "least_change_taken_as_resolved": "0.2 eV"}}}, "limits": "The atoms are at rest and the interfaces abrupt. Each layer is taken as coherent and uniform, whether or not it could be grown so. This method's gaps are mostly too small, by up to about 0.3 eV in cubic III–V compounds, 0.5 in cubic II–VI ones and 0.9 in ZnO, so it can close a narrow gap that is really open. Against the centre of the top levels in cells of 256 atoms, in r²SCAN without spin–orbit coupling, an alloy's valence edge was mostly within 0.04 eV, but up to 0.12 too low in alloys of very unlike anions, whose highest, partly localised level lay up to 0.18 above it. The small cell also mixes the valleys, so the conduction edge can lie 0.3 eV above the cell's lowest level, and is then uncertain by about 0.1.", "definition": "A barrier is the step in energy that a carrier meets in passing from the first layer into the second, as the mean of the superlattice's two interfaces. For electrons it is the second layer's conduction edge less the first's, and for holes the first layer's valence edge less the second's.", "barriers_eV": {"HSE06": {"electrons": 0.162, "holes": -0.045}, "HSE06 with spin–orbit coupling": {"electrons": 0.162, "holes": -0.037}}, "alignment_as_calculated": "of type II, with electrons in the first layer and holes in the second, whose edges lie 0.81 eV apart, though its smaller barrier is near enough to zero for the method's error to change the type", "first_layer": {"material": "Si0.875Sn0.125", "cell": "one special quasirandom structure of 32 atoms", "unstrained_a_by_Vegards_law_A": 5.569, "mean_strain_in_plane_percent": -0.5, "strain_along_growth_axis_percent": 0.27, "mean_tensile_stress_in_plane_GPa": -0.7, "mean_bond_lengths_A": {"Si–Si": 2.368, "Si–Sn": 2.531, "Sn–Sn": 2.689}, "band_gap_eV": {"HSE06": 0.91, "HSE06 with spin–orbit coupling": 0.844}, "HSE06_valleys_above_conduction_edge_eV": {"Δ": [0.0, 0.0, 0.0], "X": [0.04, 0.09, 0.03], "L": [0.81, 0.79, 0.81, 0.79], "Γ": [1.76]}, "splitting_of_top_two_valence_bands_from_its_parents_under_this_strain_eV": 0.041, "small_cells_own_highest_level_above_the_valence_edge_eV": 0.067, "structure_before_relaxing": {"cell_A": [[7.836, 0.0, 0.0], [0.0, 7.836, 0.0], [0.0, 0.0, 11.191]], "symbols": ["Si", "Si", "Si", "Si", "Si", "Si", "Si", "Si", "Si", "Si", "Si", "Si", "Si", "Si", "Si", "Si", "Si", "Si", "Si", "Sn", "Si", "Sn", "Si", "Sn", "Si", "Si", "Si", "Si", "Si", "Si", "Sn", "Si"], "positions_A": [[0.0, 0.0, 0.699], [1.959, 0.0, 2.098], [1.959, 1.959, 3.497], [0.0, 1.959, 4.896], [0.0, 0.0, 6.295], [1.959, 0.0, 7.694], [1.959, 1.959, 9.093], [0.0, 1.959, 10.491], [0.0, 3.918, 0.699], [1.959, 3.918, 2.098], [1.959, 5.877, 3.497], [0.0, 5.877, 4.896], [0.0, 3.918, 6.295], [1.959, 3.918, 7.694], [1.959, 5.877, 9.093], [0.0, 5.877, 10.491], [3.918, 0.0, 0.699], [5.877, 0.0, 2.098], [5.877, 1.959, 3.497], [3.918, 1.959, 4.896], [3.918, 0.0, 6.295], [5.877, 0.0, 7.694], [5.877, 1.959, 9.093], [3.918, 1.959, 10.491], [3.918, 3.918, 0.699], [5.877, 3.918, 2.098], [5.877, 5.877, 3.497], [3.918, 5.877, 4.896], [3.918, 3.918, 6.295], [5.877, 3.918, 7.694], [5.877, 5.877, 9.093], [3.918, 5.877, 10.491]]}, "structure_after_relaxing": {"cell_A": [[7.836, 0.0, 0.0], [0.0, 7.836, 0.0], [0.0, 0.0, 11.168]], "symbols": ["Si", "Si", "Si", "Si", "Si", "Si", "Si", "Si", "Si", "Si", "Si", "Si", "Si", "Si", "Si", "Si", "Si", "Si", "Si", "Sn", "Si", "Sn", "Si", "Sn", "Si", "Si", "Si", "Si", "Si", "Si", "Sn", "Si"], "positions_A": [[0.022, 0.004, 0.698], [1.922, -0.017, 2.123], [1.844, 1.973, 3.37], [0.039, 1.975, 4.827], [0.133, -0.009, 6.123], [1.907, -0.042, 7.674], [1.849, 1.957, 8.968], [0.031, 1.986, 10.481], [0.042, 3.927, 0.721], [1.923, 3.931, 2.121], [1.938, 5.852, 3.49], [0.022, 5.857, 4.851], [0.027, 3.925, 6.224], [1.924, 3.952, 7.681], [1.929, 5.873, 9.11], [0.132, 5.87, 10.598], [3.898, -0.084, 0.828], [5.916, -0.038, 2.096], [5.993, 1.956, 3.394], [3.886, 1.971, 4.837], [3.77, -0.116, 6.258], [5.91, 0.066, 7.575], [6.004, 2.085, 9.06], [3.905, 1.978, 10.483], [3.884, 4.008, 0.85], [5.917, 3.953, 2.098], [5.899, 5.875, 3.518], [3.896, 5.845, 4.865], [3.904, 4.008, 6.358], [5.922, 3.869, 7.58], [5.879, 5.777, 9.222], [3.769, 5.866, 10.614]]}}, "second_layer": {"material": "Si0.5Ge0.5", "cell": "one special quasirandom structure of 32 atoms", "unstrained_a_by_Vegards_law_A": 5.541, "mean_strain_in_plane_percent": 0.0, "strain_along_growth_axis_percent": -0.26, "mean_tensile_stress_in_plane_GPa": 0.2, "mean_bond_lengths_A": {"Ge–Ge": 2.439, "Si–Ge": 2.396, "Si–Si": 2.359}, "band_gap_eV": {"HSE06": 1.027, "HSE06 with spin–orbit coupling": 0.968}, "HSE06_valleys_above_conduction_edge_eV": {"Δ": [0.06, 0.06, 0.0], "X": [0.2, 0.2, 0.13], "L": [0.46, 0.46, 0.46, 0.46], "Γ": [1.49]}, "splitting_of_top_two_valence_bands_from_its_parents_under_this_strain_eV": 0.0, "small_cells_own_highest_level_above_the_valence_edge_eV": 0.003, "structure_before_relaxing": {"cell_A": [[7.836, 0.0, 0.0], [0.0, 7.836, 0.0], [0.0, 0.0, 11.082]], "symbols": ["Ge", "Si", "Ge", "Ge", "Ge", "Ge", "Si", "Ge", "Si", "Si", "Si", "Ge", "Si", "Ge", "Ge", "Ge", "Ge", "Si", "Si", "Si", "Ge", "Ge", "Ge", "Si", "Si", "Si", "Ge", "Si", "Si", "Ge", "Si", "Si"], "positions_A": [[0.0, 0.0, 0.693], [1.959, 0.0, 2.078], [1.959, 1.959, 3.463], [0.0, 1.959, 4.848], [0.0, 0.0, 6.234], [1.959, 0.0, 7.619], [1.959, 1.959, 9.004], [0.0, 1.959, 10.389], [0.0, 3.918, 0.693], [1.959, 3.918, 2.078], [1.959, 5.877, 3.463], [0.0, 5.877, 4.848], [0.0, 3.918, 6.234], [1.959, 3.918, 7.619], [1.959, 5.877, 9.004], [0.0, 5.877, 10.389], [3.918, 0.0, 0.693], [5.877, 0.0, 2.078], [5.877, 1.959, 3.463], [3.918, 1.959, 4.848], [3.918, 0.0, 6.234], [5.877, 0.0, 7.619], [5.877, 1.959, 9.004], [3.918, 1.959, 10.389], [3.918, 3.918, 0.693], [5.877, 3.918, 2.078], [5.877, 5.877, 3.463], [3.918, 5.877, 4.848], [3.918, 3.918, 6.234], [5.877, 3.918, 7.619], [5.877, 5.877, 9.004], [3.918, 5.877, 10.389]]}, "structure_after_relaxing": {"cell_A": [[7.836, 0.0, 0.0], [0.0, 7.836, 0.0], [0.0, 0.0, 11.053]], "symbols": ["Ge", "Si", "Ge", "Ge", "Ge", "Ge", "Si", "Ge", "Si", "Si", "Si", "Ge", "Si", "Ge", "Ge", "Ge", "Ge", "Si", "Si", "Si", "Ge", "Ge", "Ge", "Si", "Si", "Si", "Ge", "Si", "Si", "Ge", "Si", "Si"], "positions_A": [[0.0, -0.0, 0.748], [1.976, -0.028, 2.099], [1.989, 1.974, 3.428], [-0.031, 1.99, 4.814], [-0.0, 0.0, 6.221], [1.977, 0.031, 7.628], [1.989, 1.977, 9.006], [0.031, 1.989, 10.385], [0.0, 3.918, 0.743], [1.973, 3.946, 2.046], [1.99, 5.862, 3.428], [0.031, 5.846, 4.814], [-0.0, 3.918, 6.218], [1.974, 3.888, 7.569], [1.989, 5.86, 9.006], [-0.031, 5.847, 10.385], [3.918, 0.0, 0.689], [5.86, 0.028, 2.099], [5.847, 1.974, 3.428], [3.946, 1.989, 4.813], [3.918, -0.0, 6.162], [5.859, -0.031, 7.628], [5.848, 1.976, 9.006], [3.89, 1.989, 10.383], [3.918, 3.918, 0.689], [5.863, 3.89, 2.046], [5.847, 5.862, 3.428], [3.89, 5.847, 4.813], [3.918, 3.918, 6.164], [5.862, 3.948, 7.569], [5.847, 5.859, 9.006], [3.946, 5.847, 10.383]]}}, "superlattice_before_relaxing": {"cell_A": [[7.836, 0.0, 0.0], [0.0, 7.836, 0.0], [0.0, 0.0, 33.332]], "symbols": ["Si", "Si", "Si", "Si", "Si", "Si", "Si", "Si", "Si", "Si", "Si", "Si", "Si", "Si", "Si", "Si", "Si", "Si", "Si", "Sn", "Si", "Sn", "Si", "Sn", "Si", "Si", "Si", "Si", "Si", "Si", "Sn", "Si", "Si", "Si", "Si", "Si", "Si", "Si", "Si", "Si", "Si", "Si", "Si", "Sn", "Si", "Si", "Si", "Si", "Ge", "Si", "Ge", "Ge", "Ge", "Ge", "Si", "Ge", "Si", "Si", "Si", "Ge", "Si", "Ge", "Ge", "Ge", "Ge", "Si", "Si", "Si", "Ge", "Ge", "Ge", "Si", "Si", "Si", "Ge", "Si", "Si", "Ge", "Si", "Si", "Ge", "Si", "Ge", "Ge", "Si", "Si", "Si", "Ge", "Ge", "Si", "Si", "Si", "Si", "Si", "Ge", "Si"], "positions_A": [[0.022, 0.004, 0.698], [1.922, 7.819, 2.123], [1.844, 1.973, 3.37], [0.039, 1.975, 4.827], [0.133, 7.827, 6.123], [1.907, 7.795, 7.674], [1.849, 1.957, 8.968], [0.031, 1.986, 10.481], [0.042, 3.927, 0.721], [1.923, 3.931, 2.121], [1.938, 5.852, 3.49], [0.022, 5.857, 4.851], [0.027, 3.925, 6.224], [1.924, 3.952, 7.681], [1.929, 5.873, 9.11], [0.132, 5.87, 10.598], [3.898, 7.752, 0.828], [5.916, 7.798, 2.096], [5.993, 1.956, 3.394], [3.886, 1.971, 4.837], [3.77, 7.721, 6.258], [5.91, 0.066, 7.575], [6.004, 2.085, 9.06], [3.905, 1.978, 10.483], [3.884, 4.008, 0.85], [5.917, 3.953, 2.098], [5.899, 5.875, 3.518], [3.896, 5.845, 4.865], [3.904, 4.008, 6.358], [5.922, 3.869, 7.58], [5.879, 5.777, 9.222], [3.769, 5.866, 10.614], [0.022, 0.004, 11.867], [1.922, 7.819, 13.291], [1.844, 1.973, 14.538], [0.039, 1.975, 15.995], [0.042, 3.927, 11.889], [1.923, 3.931, 13.289], [1.938, 5.852, 14.658], [0.022, 5.857, 16.019], [3.898, 7.752, 11.996], [5.916, 7.798, 13.264], [5.993, 1.956, 14.563], [3.886, 1.971, 16.005], [3.884, 4.008, 12.019], [5.917, 3.953, 13.266], [5.899, 5.875, 14.686], [3.896, 5.845, 16.034], [0.0, 7.836, 17.501], [1.976, 7.808, 18.852], [1.989, 1.974, 20.18], [7.806, 1.99, 21.567], [7.836, 0.0, 22.973], [1.977, 0.031, 24.381], [1.989, 1.977, 25.759], [0.031, 1.989, 27.137], [0.0, 3.918, 17.495], [1.973, 3.946, 18.799], [1.99, 5.862, 20.181], [0.031, 5.846, 21.567], [0.0, 3.918, 22.97], [1.974, 3.888, 24.322], [1.989, 5.86, 25.759], [7.805, 5.847, 27.137], [3.918, 0.0, 17.442], [5.86, 0.028, 18.852], [5.847, 1.974, 20.181], [3.946, 1.989, 21.566], [3.918, 0.0, 22.914], [5.859, 7.806, 24.381], [5.848, 1.976, 25.759], [3.89, 1.989, 27.135], [3.918, 3.918, 17.442], [5.863, 3.89, 18.799], [5.847, 5.862, 20.18], [3.89, 5.847, 21.566], [3.918, 3.918, 22.917], [5.862, 3.948, 24.322], [5.847, 5.859, 25.759], [3.946, 5.847, 27.135], [0.0, 7.836, 28.553], [1.976, 7.808, 29.904], [1.989, 1.974, 31.233], [7.806, 1.99, 32.62], [0.0, 3.918, 28.548], [1.973, 3.946, 29.851], [1.99, 5.862, 31.233], [0.031, 5.846, 32.62], [3.918, 0.0, 28.494], [5.86, 0.028, 29.904], [5.847, 1.974, 31.233], [3.946, 1.989, 32.619], [3.918, 3.918, 28.495], [5.863, 3.89, 29.851], [5.847, 5.862, 31.233], [3.89, 5.847, 32.619]]}, "superlattice_after_relaxing": {"cell_A": [[7.836, 0.0, 0.0], [0.0, 7.836, 0.0], [0.0, 0.0, 33.332]], "symbols": ["Si", "Si", "Si", "Si", "Si", "Si", "Si", "Si", "Si", "Si", "Si", "Si", "Si", "Si", "Si", "Si", "Si", "Si", "Si", "Sn", "Si", "Sn", "Si", "Sn", "Si", "Si", "Si", "Si", "Si", "Si", "Sn", "Si", "Si", "Si", "Si", "Si", "Si", "Si", "Si", "Si", "Si", "Si", "Si", "Sn", "Si", "Si", "Si", "Si", "Ge", "Si", "Ge", "Ge", "Ge", "Ge", "Si", "Ge", "Si", "Si", "Si", "Ge", "Si", "Ge", "Ge", "Ge", "Ge", "Si", "Si", "Si", "Ge", "Ge", "Ge", "Si", "Si", "Si", "Ge", "Si", "Si", "Ge", "Si", "Si", "Ge", "Si", "Ge", "Ge", "Si", "Si", "Si", "Ge", "Ge", "Si", "Si", "Si", "Si", "Si", "Ge", "Si"], "positions_A": [[-0.004, -0.045, 0.727], [1.952, 7.803, 2.059], [1.849, 1.98, 3.289], [0.06, 1.975, 4.786], [0.144, 7.818, 6.076], [1.905, 7.792, 7.648], [1.846, 1.956, 8.943], [0.037, 1.989, 10.463], [-0.015, 3.951, 0.714], [1.951, 3.938, 2.008], [1.977, 5.837, 3.427], [0.033, 5.849, 4.782], [0.036, 3.928, 6.185], [1.923, 3.953, 7.659], [1.929, 5.874, 9.09], [0.14, 5.87, 10.585], [3.93, 7.829, 0.728], [5.893, 7.804, 2.091], [5.995, 1.951, 3.391], [3.87, 1.973, 4.802], [3.765, 7.725, 6.234], [5.918, 0.064, 7.543], [6.007, 2.086, 9.04], [3.899, 1.982, 10.468], [3.94, 3.914, 0.717], [5.893, 3.936, 2.092], [5.867, 5.87, 3.493], [3.891, 5.839, 4.857], [3.901, 4.0, 6.341], [5.929, 3.868, 7.554], [5.879, 5.776, 9.209], [3.76, 5.865, 10.605], [0.026, 0.01, 11.849], [1.912, 7.831, 13.296], [1.838, 1.954, 14.601], [-0.02, 1.982, 16.012], [0.057, 3.926, 11.883], [1.913, 3.929, 13.337], [1.923, 5.885, 14.689], [-0.015, 5.865, 16.048], [3.889, 7.755, 11.988], [5.919, 7.802, 13.237], [5.992, 1.966, 14.52], [3.933, 1.977, 16.013], [3.863, 4.008, 12.021], [5.919, 3.959, 13.23], [5.91, 5.875, 14.65], [3.928, 5.863, 15.996], [-0.016, 7.845, 17.423], [1.944, 7.799, 18.831], [1.986, 1.98, 20.148], [7.803, 1.995, 21.554], [7.837, 0.016, 22.995], [1.982, 0.037, 24.402], [1.995, 1.979, 25.79], [0.034, 1.992, 27.177], [-0.012, 3.921, 17.398], [1.944, 3.966, 18.767], [1.951, 5.864, 20.181], [0.039, 5.847, 21.618], [0.001, 3.907, 22.992], [1.979, 3.881, 24.339], [1.99, 5.858, 25.784], [7.806, 5.841, 27.176], [3.927, -0.12, 17.498], [5.886, 0.002, 18.853], [5.846, 1.982, 20.147], [3.945, 1.993, 21.545], [3.916, 0.002, 22.911], [5.854, 7.809, 24.401], [5.844, 1.977, 25.791], [3.889, 1.992, 27.173], [3.923, 4.045, 17.474], [5.885, 3.926, 18.783], [5.886, 5.863, 20.21], [3.885, 5.848, 21.547], [3.916, 3.919, 22.912], [5.857, 3.945, 24.338], [5.845, 5.856, 25.786], [3.946, 5.842, 27.174], [0.005, 7.835, 28.596], [1.984, 7.806, 29.953], [1.992, 1.961, 31.307], [7.806, 1.953, 32.706], [0.003, 3.915, 28.606], [1.98, 3.942, 29.92], [2.005, 5.868, 31.297], [0.014, 5.873, 32.636], [3.916, 0.003, 28.528], [5.856, 0.033, 29.938], [5.848, 1.957, 31.303], [3.95, 1.955, 32.708], [3.918, 3.912, 28.546], [5.859, 3.879, 29.912], [5.833, 5.873, 31.264], [3.91, 5.872, 32.703]]}, "run_times": ["r²SCAN+rVV10 relaxation of a strained layer in VASP, 2 runs (32 atoms): 937 to 1,142 s each on 16 vCPUs (AMD EPYC, Intel Xeon).", "r²SCAN and HSE06 levels of a strained layer in VASP, 2 runs (32 atoms): 821 to 923 s each on 16 vCPUs (AMD EPYC).", "r²SCAN levels of a strained layer, without and with spin–orbit coupling, in VASP, 2 runs (32 atoms): 302 to 814 s each on 16 vCPUs (AMD EPYC, Intel Xeon).", "r²SCAN relaxation of the superlattice in VASP (96 atoms): 701 s on 60 vCPUs (AMD EPYC)."]}